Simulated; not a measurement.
{"material": "amorphous SiO₂/largely crystalline HfO₂ with an oxide layer of 50% Mg and 50% Sc", "family": "dipole layers between amorphous silica and largely crystalline hafnia", "design": {"dopant": "Sc", "codopant": "Mg", "share": 50}, "added_cations_1e14_per_cm2": {"Mg": 3.63, "Sc": 3.63}, "method": "Learned potentials made this structure. NEP89 quenched the two films, and PET-MAD relaxed them, and then, with every mass set to 25 u, melted the middle of the stack at 5000 K, held it at 3200 K for 4.5 ps, cooled it to 1400 K in 9 ps and then to 100 K, and relaxed it. r²SCAN at 500 eV (PAW, Γ point, dipole correction) then relaxed it for up to 12 steps, towards 0.12 eV/Å. Atoms tagged 0 stayed where the potentials put them, and those tagged 2 moved as one body. The undoped stacks' and crystalline oxides' values were calculated beforehand in the DFT code, with the same PAW files. A threshold shift is the vacuum step of a blank, which is the same stack with a layer of HfO₂, less this stack's.", "check_against_measurements": "This method missed its check: for six elements, differences between mean shifts were 0.32 V off, where 0.25 was allowed and predicting no change gives 0.44. That supports a large change's direction, and not its size. The other quantities are unchecked. Measured with Sc alone, in other stacks: −0.05 V for a whole film of its oxide, with fixed charge taken out (Adachi et al., ECS Transactions 11(4), 157, 2007).", "limits": "There is no silicon channel, gate metal or fixed charge, and the layer was put at the interface by hand. The potentials have no explicit long-range electrostatics. PET-MAD's energies favour large dipoles more than r²SCAN's do, so it probably exaggerates differences between layers. The slab's free faces can set its gap. The melt's height is fixed by an assumed volume for each oxide, which the added thickness mostly repeats.", "note": "This is one small glass. Its step scatters from glass to glass by 0.6 to 1.2 V, depending on the layer, so only the mean of many is a prediction. A state's shares are as the DFT code divides it among the atoms, and another division would give other shares.", "zero_of_the_shifts": "The blank only adds HfO₂ to HfO₂, which should shift nothing, yet its vacuum step lies 0.26 ± 0.05 V from that of the stack with no layer, for an unknown cause. So the zero of these shifts is unsure by about that much, and those from the blank were mostly more negative than the measured ones.", "threshold_shift_of_all_cells_V": {"mean": -0.277, "standard_error": 0.072, "cells": 128, "mean_from_the_stack_with_no_layer": -0.012}, "r2SCAN": {"vacuum_step_hafnia_less_silica_eV": -0.279, "slab_gap_eV": 3.521, "highest_filled_state_shares": {"O": 0.96, "Si": 0.0, "Hf": 0.04, "Mg": 0.0, "Sc": 0.0}, "lowest_empty_state_shares": {"O": 0.22, "Si": 0.03, "Hf": 0.01, "Mg": 0.01, "Sc": 0.73}, "threshold_shift_V": -1.313, "largest_force_left_eV_per_angstrom": 0.313, "dopants": {"Mg": {"effective_coordination_number": 3.79, "oxygen_bond_angstrom": 2.0, "share_of_its_oxygens_on_Si": 0.67, "share_of_its_oxygens_on_Hf": 0.42}, "Sc": {"effective_coordination_number": 4.49, "oxygen_bond_angstrom": 2.057, "share_of_its_oxygens_on_Si": 0.5, "share_of_its_oxygens_on_Hf": 0.67}}, "Si_O_Si_bridges": 40, "oxygens_on_one_Si": 16, "O_O_bonds": 0}, "structure_from_the_learned_potentials": {"cell_angstrom": [10.5, 10.5, 28.0], "elements": "O O O Si O Si O Si O O O Si Si O Si O Si O O Si O O O Si Si O O O Si Si O Si O Si O Si O Si O Si O O Si O Si O O O O Si O O O O O O O O O O Si O Si O Si O O O O O Si O O O O O Hf O Hf Hf Hf Hf O O O O Hf O O Hf O O Hf O O Hf O O Hf O O O Hf O O O O Hf O Hf Hf O O O Hf O Hf O Hf O Hf O O Hf O O O O O O O O O O Hf Hf O Hf O Hf O O Hf O Mg O O O Sc Sc Mg O Mg O O O Sc O O Mg Sc O", "tags": "000101100101110000010110110111000110101010011011010010101100001101010001111121112211212122222212221121112121221222111212111222212112112122122112111111111111111111", "positions_angstrom": [[5.747, 2.725, 7.494], [1.735, 3.892, 5.525], [0.318, 4.396, 7.672], [6.318, 2.903, 9.026], [6.294, 5.914, 7.354], [6.701, 4.403, 14.79], [1.944, 3.83, 9.78], [0.259, 4.372, 6.045], [9.318, 0.576, 5.264], [2.899, 5.924, 14.022], [5.131, 6.697, 5.258], [10.429, 6.56, 11.076], [0.965, 4.837, 9.082], [0.214, 0.682, 14.778], [8.843, 1.992, 5.924], [10.344, 5.91, 5.641], [7.461, 5.685, 8.456], [9.013, 8.357, 5.904], [1.593, 8.544, 7.628], [6.494, 7.983, 10.554], [6.5, 4.325, 5.303], [5.568, 8.842, 9.529], [7.368, 9.361, 11.007], [5.953, 2.95, 5.905], [1.631, 7.786, 9.065], [1.178, 6.197, 12.084], [3.918, 0.04, 8.491], [7.717, 1.209, 12.14], [0.434, 2.022, 13.858], [4.205, 8.97, 8.766], [9.634, 3.344, 5.434], [9.035, 6.769, 6.106], [1.346, 0.962, 8.296], [0.952, 0.782, 11.119], [9.395, 2.653, 13.965], [6.416, 5.857, 5.725], [0.388, 7.838, 10.088], [2.049, 9.017, 6.145], [6.848, 1.464, 9.707], [10.226, 0.905, 8.327], [7.181, 6.716, 9.742], [4.352, 7.884, 7.597], [3.193, 3.701, 6.254], [1.923, 6.212, 8.852], [1.357, 6.385, 13.743], [0.735, 9.336, 5.288], [2.972, 8.499, 9.82], [8.003, 5.403, 14.861], [9.304, 1.963, 7.493], [7.947, 1.961, 13.553], [8.743, 6.346, 7.678], [9.842, 10.011, 7.6], [0.51, 1.812, 12.262], [4.4, 3.028, 5.34], [9.244, 7.125, 11.997], [3.531, 5.275, 6.734], [5.086, 3.365, 9.98], [7.401, 1.619, 17.256], [7.236, 1.981, 5.589], [2.794, 10.474, 6.253], [9.833, 9.723, 6.0], [7.792, 6.409, 5.15], [6.765, 0.437, 11.046], [6.959, 3.235, 13.659], [3.943, 6.858, 6.361], [10.22, 0.866, 9.988], [7.516, 4.09, 8.773], [10.218, 5.32, 10.061], [2.828, 7.73, 5.547], [3.059, 2.506, 7.376], [2.815, 0.906, 7.605], [5.544, 7.371, 11.724], [0.445, 1.244, 17.665], [7.272, 7.945, 16.93], [3.718, 9.011, 13.648], [5.624, 3.136, 18.988], [0.462, 5.636, 22.419], [1.823, 9.542, 16.44], [3.48, 3.774, 14.266], [7.351, 9.256, 15.509], [2.214, 8.301, 21.315], [7.461, 5.637, 22.419], [0.301, 5.505, 14.609], [1.085, 9.798, 11.815], [7.463, 6.889, 20.836], [5.321, 5.803, 18.419], [9.212, 8.3, 21.318], [8.973, 8.652, 14.29], [7.46, 4.165, 21.032], [5.709, 3.049, 21.321], [0.461, 9.415, 21.032], [9.21, 4.489, 22.847], [7.463, 0.384, 22.425], [7.46, 1.638, 20.844], [5.758, 8.244, 19.224], [0.462, 0.384, 22.426], [5.716, 9.737, 22.847], [2.212, 4.487, 22.849], [9.66, 5.325, 16.247], [4.532, 2.087, 14.631], [7.464, 9.418, 21.028], [7.82, 0.848, 14.73], [5.214, 1.832, 16.425], [2.136, 8.458, 19.04], [5.707, 1.681, 22.798], [2.65, 5.912, 18.558], [2.21, 6.929, 22.787], [3.904, 4.258, 18.502], [5.712, 6.932, 22.789], [3.96, 5.637, 22.417], [9.247, 1.283, 16.255], [3.958, 4.164, 21.029], [9.21, 9.736, 22.85], [9.213, 1.679, 22.798], [7.363, 7.043, 18.622], [0.3, 5.048, 18.023], [7.422, 3.419, 18.155], [2.209, 1.677, 22.8], [0.64, 6.934, 18.679], [5.709, 4.491, 22.843], [0.38, 3.08, 18.492], [8.086, 5.328, 17.765], [3.683, 0.643, 17.208], [2.21, 3.046, 21.324], [0.461, 6.888, 20.834], [3.962, 6.889, 20.834], [2.214, 9.735, 22.845], [3.677, 3.621, 12.328], [9.214, 6.93, 22.791], [9.078, 3.026, 19.257], [9.638, 3.303, 16.682], [0.461, 1.637, 20.842], [9.267, 7.715, 19.164], [5.61, 10.33, 15.792], [9.21, 3.049, 21.323], [3.724, 9.562, 15.666], [3.959, 1.638, 20.842], [5.714, 8.301, 21.315], [9.084, 9.869, 16.619], [3.964, 0.384, 22.425], [3.966, 9.417, 21.031], [2.278, 3.107, 19.161], [4.065, 7.39, 18.538], [0.462, 4.164, 21.032], [10.195, 8.793, 12.748], [5.333, 5.134, 14.31], [3.844, 3.515, 16.692], [6.487, 3.661, 16.22], [2.008, 0.04, 18.101], [3.265, 9.7, 11.796], [4.218, 2.054, 11.296], [1.644, 2.942, 14.375], [8.116, 6.991, 13.629], [5.184, 0.368, 11.515], [2.591, 0.961, 10.929], [1.04, 7.955, 14.019], [0.083, 8.889, 15.632], [10.454, 7.203, 16.769], [6.455, 7.886, 14.275], [3.52, 4.451, 10.581], [4.828, 7.092, 13.621], [4.089, 7.945, 16.609]]}, "structure_after_r2SCAN": {"cell_angstrom": [10.5, 10.5, 28.0], "elements": "O O O Si O Si O Si O O O Si Si O Si O Si O O Si O O O Si Si O O O Si Si O Si O Si O Si O Si O Si O O Si O Si O O O O Si O O O O O O O O O O Si O Si O Si O O O O O Si O O O O O Hf O Hf Hf Hf Hf O O O O Hf O O Hf O O Hf O O Hf O O Hf O O O Hf O O O O Hf O Hf Hf O O O Hf O Hf O Hf O Hf O O Hf O O O O O O O O O O Hf Hf O Hf O Hf O O Hf O Mg O O O Sc Sc Mg O Mg O O O Sc O O Mg Sc O", "tags": "000101100101110000010110110111000110101010011011010010101100001101010001111121112211212122222212221121112121221222111212111222212112112122122112111111111111111111", "positions_angstrom": [[5.747, 2.725, 7.494], [1.735, 3.892, 5.525], [0.318, 4.396, 7.672], [6.344, 2.889, 9.019], [6.294, 5.914, 7.354], [6.606, 4.813, 14.404], [1.72, 3.753, 9.776], [0.259, 4.372, 6.045], [9.318, 0.576, 5.264], [2.77, 6.365, 13.902], [5.131, 6.697, 5.258], [10.326, 6.703, 10.945], [0.865, 4.868, 9.1], [-0.042, 1.301, 14.624], [8.843, 1.992, 5.924], [10.344, 5.91, 5.641], [7.461, 5.685, 8.456], [9.013, 8.357, 5.904], [1.593, 8.544, 7.628], [6.562, 8.094, 10.456], [6.5, 4.325, 5.303], [5.645, 8.95, 9.422], [7.449, 9.483, 10.898], [5.953, 2.95, 5.905], [1.654, 7.799, 9.061], [1.091, 6.399, 11.919], [3.918, 0.04, 8.491], [7.707, 1.453, 11.97], [0.298, 2.562, 13.652], [4.238, 8.98, 8.738], [9.634, 3.344, 5.434], [9.035, 6.769, 6.106], [1.346, 0.962, 8.296], [1.087, 1.142, 10.987], [9.319, 3.247, 13.386], [6.416, 5.857, 5.725], [0.34, 7.97, 9.969], [2.049, 9.017, 6.145], [6.933, 1.426, 9.528], [10.226, 0.905, 8.327], [7.194, 6.779, 9.678], [4.352, 7.884, 7.597], [3.193, 3.701, 6.254], [1.882, 6.209, 8.892], [1.238, 6.78, 13.523], [0.735, 9.336, 5.288], [3.013, 8.501, 9.787], [7.872, 5.838, 14.49], [9.304, 1.963, 7.493], [7.912, 2.444, 13.24], [8.743, 6.346, 7.678], [9.842, 10.011, 7.6], [0.651, 2.099, 12.166], [4.4, 3.028, 5.34], [9.136, 7.363, 11.772], [3.531, 5.275, 6.734], [5.19, 3.315, 10.053], [7.206, 2.059, 17.06], [7.236, 1.981, 5.589], [2.794, 10.474, 6.253], [9.833, 9.723, 6.0], [7.792, 6.409, 5.15], [6.81, 0.547, 10.933], [6.822, 3.664, 13.226], [3.943, 6.858, 6.361], [10.226, 1.109, 9.957], [7.516, 4.09, 8.773], [10.095, 5.428, 9.987], [2.828, 7.73, 5.547], [3.059, 2.506, 7.376], [2.815, 0.906, 7.605], [5.598, 7.528, 11.608], [0.304, 1.72, 17.431], [7.147, 8.428, 16.493], [3.631, 9.359, 13.35], [5.433, 3.723, 18.625], [0.297, 6.261, 21.973], [1.707, 10.103, 16.002], [3.31, 4.285, 14.129], [7.262, 9.76, 15.1], [2.048, 8.926, 20.868], [7.296, 6.262, 21.973], [0.164, 5.929, 14.365], [1.18, 10.094, 11.519], [7.297, 7.514, 20.389], [5.164, 6.351, 18.008], [9.046, 8.925, 20.871], [8.866, 9.198, 13.842], [7.294, 4.79, 20.585], [5.543, 3.674, 20.875], [0.295, 10.04, 20.585], [9.045, 5.114, 22.4], [7.298, 1.01, 21.979], [7.294, 2.263, 20.397], [5.598, 8.823, 18.771], [0.296, 1.009, 21.979], [5.551, 10.362, 22.4], [2.046, 5.112, 22.402], [9.477, 5.816, 15.933], [4.438, 2.449, 14.179], [7.299, 10.043, 20.582], [7.716, 1.504, 14.548], [5.183, 2.228, 16.015], [1.996, 9.035, 18.595], [5.541, 2.306, 22.351], [2.496, 6.454, 18.084], [2.044, 7.554, 22.34], [3.757, 4.815, 18.062], [5.546, 7.557, 22.343], [3.795, 6.262, 21.971], [9.082, 1.711, 16.172], [3.793, 4.788, 20.583], [9.044, 10.361, 22.403], [9.048, 2.304, 22.351], [7.202, 7.596, 18.207], [0.101, 5.607, 17.702], [7.233, 3.942, 17.827], [2.043, 2.302, 22.354], [0.474, 7.509, 18.243], [5.544, 5.116, 22.397], [0.244, 3.628, 18.126], [7.882, 5.835, 17.398], [3.618, 1.13, 16.822], [2.044, 3.671, 20.878], [0.296, 7.513, 20.388], [3.796, 7.514, 20.388], [2.049, 10.36, 22.398], [3.596, 4.023, 12.232], [9.048, 7.555, 22.345], [8.925, 3.583, 18.834], [9.538, 3.782, 16.303], [0.296, 2.262, 20.396], [9.102, 8.29, 18.724], [5.514, 10.786, 15.378], [9.044, 3.674, 20.877], [3.609, 10.045, 15.28], [3.793, 2.263, 20.396], [5.549, 8.926, 20.869], [8.954, 10.276, 16.276], [3.798, 1.009, 21.978], [3.801, 10.042, 20.584], [2.15, 3.688, 18.717], [3.914, 7.93, 18.13], [0.296, 4.789, 20.586], [10.106, 9.134, 12.259], [5.215, 5.551, 14.061], [3.794, 3.984, 16.255], [6.447, 4.034, 15.821], [1.92, 0.558, 17.698], [3.299, 10.009, 11.506], [4.543, 2.321, 12.012], [1.481, 3.48, 14.24], [7.971, 7.458, 13.326], [5.27, 0.507, 11.478], [2.745, 1.354, 10.893], [0.891, 8.355, 13.657], [-0.039, 9.416, 15.2], [10.293, 7.733, 16.35], [6.348, 8.363, 13.975], [3.452, 4.144, 10.35], [4.726, 7.474, 13.442], [3.976, 8.421, 16.177]]}, "run_times": ["melt and quench of 2 cells with the learned potential PET-MAD, 64 runs (162 atoms): 2,001 to 4,975 s each on 4 vCPUs (AMD EPYC, Intel Xeon).", "r²SCAN relaxation, 128 runs (162 atoms): 108 to 693 s each on 16 vCPUs (AMD EPYC, Intel Xeon).", "HSE06 single point, 4 runs (162 atoms): 415 to 692 s each on 16 vCPUs (AMD EPYC)."]}